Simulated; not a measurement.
{"molecule": "RhH(PF3)2", "what": "The cross section and rate for the ionisation of hydridobis(trifluorophosphine)rhodium by electrons, with its polarisability, in the gas", "formula": "HF6P2Rh", "ligands": {"PF3": "trifluorophosphine"}, "about": "Each species is calculated as one molecule in vacuum, in its lowest form found. Molecules are chosen to fill series, and some have never been made.", "series": ["The ions of MH(PF3)2, in the gas", "The ions of RhH(PF3)ₙ, in the gas"], "method": {"structure": "The lowest form found of the neutral, a singlet, from starts that the learned potential OrbMol-v2 proposed. It was relaxed in ωB97X-D3(BJ), in PySCF.", "cross_section": "The binary-encounter-Bethe (BEB) model of Kim and Rudd (Phys. Rev. A 50, 3954), a formula with no fitted constant, on the binding and kinetic energies of Hartree–Fock orbitals from PySCF 2.15.1. Those are in def2-TZVP. The level with the largest share (98%) of the orbital that ωB97X-D3(BJ)'s ion lacks is moved to ωB97M-V's vertical ionisation energy, as is any that lies above that, and the others keep Hartree–Fock's energies, which are often too deep. The rates depend strongly on those levels, so they're rougher than the peak. It's the total over all the ions that a collision gives, but leaves out excitation followed by autoionisation. Orbitals of like energies are listed together. Atoms beyond Ne have that basis uncontracted, and SBKJC core potentials, after Huo and Kim (Chem. Phys. Lett. 319, 576). Ionisation from those cores is left out.", "on_G₀W₀'s_levels": "The same sum, on ωB97X-D3(BJ)'s orbitals in that basis, with their binding energies from PySCF's G₀W₀ (density-fitted, by analytic continuation), and with no level moved. Each estimates a band of the photoelectron spectrum, without spin–orbit coupling, though beyond about 20 eV a real band often breaks up into satellites. Levels that DFT puts deeper than 40 eV only keep DFT's energies, and are marked so. A level's make-up is Löwdin's, in the free atoms' orbitals.", "dipole_and_polarisability": "ωB97M-V without its VV10 term, in PySCF, with all electrons in x2c-TZVPPall and diffuse functions. The polarisability is the electronic part alone, from the dipole in small static fields."}, "checks_against_measurements": ["On 1 measured peak cross section of a transition metal's compound, BEB on Hartree–Fock's levels is off by 0.30 Å² (2.0%), but that is too few to judge. BEB on G₀W₀'s levels is off by 9.7%.", "The rates, and the cross sections away from the peak, aren't checked.", "On 23 measured first photoelectron bands of transition metals' compounds (mostly closed shells), G₀W₀ is off by a mean of 0.25 eV (2.6%) and at most 0.7 eV, which passes the limit of 5% that was set beforehand. Their deeper levels aren't checked.", "On 16 measured polarisabilities (of hydrides, halides, three metallocenes and OsO4), ωB97M-V is off by a mean of 0.31 Å³ (3.6%), which passes the limit of 6% that was set beforehand, as do its trends. It had no case like this one, so this counts as unchecked."], "vertical_ionisation_energy_eV": {"ωB97M-V": 8.84, "PBE0-D3(BJ)": 8.84, "r²SCAN-D4": 8.86, "B2GP-PLYP-D3(BJ)": 9.13}, "Hartree–Fock_orbitals_[binding_eV,kinetic_eV,electrons]": [[10.0, 61.0, 2, "moved to the ionisation energy"], [10.3, 58.6, 2], [11.5, 73.0, 2], [12.2, 66.9, 2], [13.3, 37.5, 2], [14.3, 54.1, 2], [16.0, 50.9, 2], [18.5, 90.1, 6], [18.8, 88.4, 6], [20.0, 81.7, 8], [21.3, 67.6, 4], [21.8, 75.1, 8], [25.3, 62.9, 4], [44.8, 104.7, 8], [46.3, 92.7, 4], [64.2, 64.5, 6], [101.5, 43.1, 2], [717.0, 1013.4, 12]], "BEB_cross_section_Å²": {"10 eV": 0.132, "12 eV": 0.539, "15 eV": 1.54, "20 eV": 3.48, "30 eV": 8.03, "50 eV": 12.9, "70 eV": 14.8, "100 eV": 15.6, "200 eV": 13.9, "500 eV": 9.04, "1000 eV": 5.71}, "its_peak": {"eV": 104, "Å²": 15.6}, "BEB_rate_coefficient_for_Maxwellian_electrons_m³_per_s": {"kT = 2 eV": {"value": 2.9e-16, "with_the_methods'_highest_and_lowest_ionisation_energies": [2.6e-16, 2.9e-16]}, "kT = 3 eV": {"value": 2.2e-15, "with_the_methods'_highest_and_lowest_ionisation_energies": [2.1e-15, 2.2e-15]}, "kT = 5 eV": {"value": 1.4e-14, "with_the_methods'_highest_and_lowest_ionisation_energies": [1.4e-14, 1.4e-14]}, "kT = 10 eV": {"value": 8.2e-14, "with_the_methods'_highest_and_lowest_ionisation_energies": [8e-14, 8.2e-14]}}, "on_G₀W₀'s_levels": {"G₀W₀_levels_[binding_eV,kinetic_eV,electrons,make-up]": [[8.7, 62.4, 2, "76% Rh 4d"], [9.1, 60.4, 2, "62% Rh 4d"], [9.3, 71.7, 2, "98% Rh 4d"], [10.3, 66.7, 2, "87% Rh 4d"], [12.8, 59.7, 2, "31% F 2p, 29% Rh 4d"], [12.9, 41.8, 2, "45% Rh 4d, 45% H 1s"], [14.4, 61.3, 2, "46% F 2p, 22% Rh 4d"], [15.8, 93.0, 4, "100% F 2p"], [16.3, 88.6, 8, "96% F 2p"], [17.4, 81.9, 8, "98% F 2p"], [18.6, 61.9, 4, "72% F 2p"], [19.4, 75.7, 8, "83% F 2p"], [22.6, 62.7, 4, "57% F 2p, 24% P 3s"], [38.3, 105.4, 8, "88% F 2s"], [39.8, 90.2, 4, "75% F 2s"], [56.5, 65.0, 6, "99% Rh 4p", "DFT's"], [89.8, 43.7, 2, "97% Rh 4s", "DFT's"], [675.1, 1012.8, 12, "100% F 1s", "DFT's"]], "BEB_cross_section_Å²": {"10 eV": 0.317, "12 eV": 1.1, "15 eV": 2.45, "20 eV": 5.34, "30 eV": 10.9, "50 eV": 16.3, "70 eV": 18.3, "100 eV": 18.9, "200 eV": 16.6, "500 eV": 10.6, "1000 eV": 6.64}, "its_peak": {"eV": 97, "Å²": 18.9}, "BEB_rate_coefficient_for_Maxwellian_electrons_m³_per_s": {"kT = 2 eV": 5.3e-16, "kT = 3 eV": 3.6e-15, "kT = 5 eV": 2.2e-14, "kT = 10 eV": 1.1e-13}, "agreement": "Its first level, at 8.66 eV, is 2% below ωB97M-V's vertical ionisation energy without its spin–orbit shift. Its peak is 21% above that on Hartree–Fock's levels, and its rate at kT = 3 eV is 65% above theirs."}, "in_ωB97M-V": {"dipole_moment_D": 1.77, "mean_polarisability_Å³": 12.9}, "atoms_in_ωB97X-D3(BJ)_Å": "Rh 0.000 0.000 0.000; H -0.019 1.269 -0.834; F -1.988 -2.066 -1.583; P -1.223 -0.699 -1.664; F -2.445 0.213 -2.001; F -0.669 -0.837 -3.122; F -1.016 2.567 1.553; P 0.098 1.474 1.603; F 1.318 2.441 1.784; F -0.080 1.052 3.103", "run_times": ["ωB97X-D3(BJ) relaxations of a neutral species, with its vibrations, and its single points in four functionals and with spin–orbit coupling, and its ions at that structure, its Hartree–Fock orbitals and its dipole in small fields, in PySCF (10 atoms): 1,087 s on 8 vCPUs (AMD EPYC).", "ωB97X-D3(BJ) single points of a neutral and its cation, with the neutral's Hartree–Fock orbitals and G0W0 levels, in PySCF (10 atoms): 202 s on 8 vCPUs (AMD EPYC)."]}